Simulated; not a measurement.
{"formula": "Na2Hf(OH)6", "space_group": "R-3", "property": "surface energy and band edges", "of": {"face": "(1 0 -1 1)", "termination": "H, with O at 0.22 Å and Na at 0.42 Å beneath it as cut"}, "method": {"name": "r²SCAN+rVV10 on a slab, with HSE06 for the band edges that are marked so", "program": "dft", "known_error": "In our tests on ten faces, ionisation energies were on average 0.4 eV off in HSE06 and 0.8 in r²SCAN, and up to 1.1 and 1.7 too low (MgO), and seven faces' affinities 0.3 and 0.4 eV off on average, and up to 0.9 and 1.2; the surface energy is untested."}, "notes": ["Layers, chains or molecules can stay where the learned potential left them, with forces under the limit, so the outer atoms' moves are unsure.", "The cut breaks 13.6 Na–O (2.38 to 2.39 Å) bonds per nm², for the two new faces together.", "The slab is bare and stoichiometric. A learned potential (PET-OMat) chose its cut and starting positions, from which r²SCAN+rVV10 relaxed it, with its middle held. A reconstruction may have been missed.", "The values leave out spin–orbit coupling.", "The remaining notes are on the crystal's structure and ground state.", "The gap in r²SCAN+rVV10 is typically 20 to 30% too narrow, by our tests."], "caution": "Some of these results are doubtful; see the notes after them.", "values": {"surface_energy_J_per_m2": 0.38, "ionisation_energy_eV": 5.35, "electron_affinity_eV": 0.04, "ionisation_energy_hse06_eV": 6.18, "electron_affinity_hse06_eV": -0.36, "tensile_surface_stress_averaged_over_directions_N_per_m": 0.1, "outer_atoms_move_out_from_slab_middle_A": {"H": 0.43}}, "structure": {"cell": {"a": 5.913, "c": 14.005}, "sites": [["Na", "6c", 0, 0, 0.332], ["Hf", "3a", 0, 0, 0], ["O", "18f", 0.0037, 0.2966, 0.0819], ["H", "18f", -0.0266, 0.7034, 0.8499]], "relaxed_in": "r²SCAN+rVV10", "starting_structure": "a measured one from the Crystallography Open Database", "slab": {"atoms": 75, "thickness_A": 24.0, "surface_cell": {"a": 5.78, "b": 5.78, "gamma": 118.5}}}, "ground_state": {"method": "r²SCAN+rVV10", "program": "dft", "energy_above_hull_meV_per_atom": 11, "magnetic_order": "none"}, "notes_on_the_results": {"notes": ["Relaxed in a learned potential, the crystal itself gains a little by distorting, which may have lowered this surface energy by up to 0.04 J/m².", "The slab's lowest empty level lies 0.6 eV below the crystal's conduction band. It isn't counted as a state of the face, since it is bound by under 0.7 eV, if at all, and so probably spreads into the vacuum."]}, "run_times": {"this_property": ["The learned potential PET-OMat, first guess at the structure, which DFT may not use (15 atoms): 9 s on 4 vCPUs (AMD EPYC).", "The learned potential PET-OMat, screening and relaxations of candidate slabs, 4 runs (at most 128 atoms): from 4.2 min (1 face) to 9.2 min (13 faces) on 16 vCPUs, summing to 23 min.", "r²SCAN+rVV10 relaxation in a fixed cell, 6 runs (cell with vacuum): from 21 s (45 atoms, 9 k-points, 6 steps) to 71 s (90 atoms, 6 k-points, 12 steps) on 16 vCPUs (AMD EPYC), summing to 3.9 min.", "r²SCAN+rVV10 single point, 9 runs (cell with vacuum): from 8 s (45 atoms, 9 k-points) to 27 s (90 atoms, 12 k-points) on 16 vCPUs (AMD EPYC), summing to 2.6 min.", "r²SCAN+rVV10 single point, 2 runs (15 atoms): 11 s (96 k-points) and 12 s (108 k-points) on 4 vCPUs (AMD EPYC).", "r²SCAN+rVV10 single point (15 atoms, 80 k-points): 11 s on 4 vCPUs (Intel Xeon Platinum 8488C).", "r²SCAN+rVV10 single point with band energies, 3 runs (cell with vacuum): from 43 s (75 atoms, 16 k-points, bands at 38 k-points) to 67 s (90 atoms, 12 k-points, bands at 29 k-points) on 16 vCPUs (AMD EPYC), summing to 2.8 min.", "r²SCAN+rVV10 single point with band energies, 2 runs (15 atoms, bands at 1 k-point): 6 s (4×4×4 k-mesh) and 7 s (50 k-points) on 4 vCPUs (AMD EPYC).", "HSE06 single point with band energies (15 atoms, 50 k-points, bands at 2 k-points): 14 s on 16 vCPUs (AMD EPYC).", "HSE06 single point, 3 runs (cell with vacuum): from 38 s (45 atoms, 9 k-points) to 82 s (60 atoms, 6 k-points) on 16 vCPUs (AMD EPYC), summing to 2.7 min.", "Together these used 9.6 vCPU-hours.", "These runs were for 3 cuts of its faces together."]}}